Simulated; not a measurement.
{"formula": "V9S8", "space_group": "P1", "property": "relaxed structure and formation energy", "method": {"name": "r²SCAN", "program": "dft", "known_error": "On compounds other than oxides and halides in our tests, it missed measured formation enthalpies by 0.06 eV per atom and volumes by 1.6% on average. Its competing phases and elements may have used one too. Put on one zero, their energies agreed within 0.13 meV per atom in nine of ten, but about one magnetic run in fifty ended in another state."}, "notes": ["A learned potential took the relaxation's first steps, and DFT finished it. No distortion of lower symmetry was looked for, except any that an order of spins or orbitals brings, so the crystal may be unstable against one.", "The hull is built from a list of measured and predicted phases of these elements, in the same method. Most of those were relaxed by a learned potential and then loosely by DFT, which in a few left the potential's cell as it was.", "In our tests the cohesive energies of 22 transition metals missed by 0.4 eV per atom on average, and a compound carries its elements' errors in proportion.", "A label such as V1 counts that element's sites, in the structure's order.", "The formation energy is relative to bcc V and orthorhombic S₈.", "Our list of phases has no other structure of this formula, so none was compared.", "Its gap is called direct or indirect in the zone of the magnetic cell, which is twice as large as the crystal's primitive cell and folds its bands.", "r²SCAN can choose the wrong magnetic order, or give one to a crystal that really has none."], "caution": "Some of these results are doubtful; see the notes after them.", "values": {"formation_energy_eV_per_atom": -1.105, "energy_above_hull_meV_per_atom": 137, "cohesive_energy_eV_per_atom": 4.97, "band_gap_eV": 0.17, "gap_is_direct": false, "least_direct_gap_eV": 0.27, "density_g_per_cm3": 4.23, "volume_Å3_per_atom": 16.51, "magnetic_order": "antiferromagnetic", "kind_of_order_is_decided_in_this_method": true, "net_moment_μB_per_formula_unit": 0.0, "dimensions_of_bonding": 3, "is_polar": true, "nearest_neighbours_Å": {"V–S": 2.37}, "neighbours": {"V1": "5 S (3 at 2.47, 1 at 2.51 and 1 at 2.55 Å) and 4 V at 2.62 to 2.79 Å", "V2 and V3": "5 S at 2.37 to 2.52 Å and 6 V at 2.76 to 3.14 Å", "V4": "5 S at 2.45 to 2.50 Å and 5 V (4 at 2.60 to 2.85 and 1 at 3.27 Å)", "V5 and V9": "4 S at 2.40 to 2.54 Å and 8 V at 2.53 to 3.09 Å", "V6": "5 S at 2.40 to 2.47 Å and 5 V (2 at 2.53 to 2.54 and 3 at 2.90 to 3.27 Å)", "V7 and V8": "5 S at 2.37 to 2.47 Å and 5 V at 2.62 to 3.14 Å", "S1, S2 and S5": "6 V at 2.39 to 2.54 Å", "S3, S4 and S8": "5 V at 2.37 to 2.50 Å", "S6 and S7": "5 V at 2.42 to 2.55 Å"}, "lowest_mixture_of_other_formulas": [{"formula": "VS", "space_group": "P6_3/mmc", "share_of_atoms": 0.941, "formation_energy_eV_per_atom": -1.319, "structure_is_from": "the Materials Project"}, {"formula": "V", "share_of_atoms": 0.059}], "energy_above_that_mixture_meV_per_atom": 137}, "structure": {"cell": {"a": 6.93, "b": 6.479, "c": 6.722, "alpha": 87.77, "beta": 75.42, "gamma": 73.97}, "sites": [["V", "1a", 0, 0, 0], ["V", "1a", 0.0323, 0.6401, 0.2368], ["V", "1a", 0.1411, 0.8185, 0.6022], ["V", "1a", 0.1812, 0.4468, 0.8467], ["V", "1a", 0.368, 0.7227, 0.9215], ["V", "1a", 0.4922, 1.0349, 0.006], ["V", "1a", 0.5357, 0.6429, 0.2444], ["V", "1a", 0.6436, 0.8129, 0.6068], ["V", "1a", 0.8158, 0.7219, 0.9168], ["S", "1a", 0.2119, 0.9256, 0.2532], ["S", "1a", 0.3024, 0.0659, 0.7354], ["S", "1a", 0.3701, 0.4041, 0.1237], ["S", "1a", 0.4626, 0.537, 0.59], ["S", "1a", 0.7017, 0.931, 0.2573], ["S", "1a", 0.7951, 0.0646, 0.7405], ["S", "1a", 0.8755, 0.3964, 0.1113], ["S", "1a", 0.9711, 0.5392, 0.5873]], "relaxed_in": "r²SCAN", "before_relaxation": {"source": "a guess, made by putting other elements into another crystal's structure, and relaxing or resizing it with learned potentials", "space_group": "P1", "cell": {"a": 6.429, "b": 6.47, "c": 6.538, "alpha": 88.7, "beta": 75.82, "gamma": 75.54}, "sites": [["V", "1a", 0, 0, 0], ["V", "1a", 0.0295, 0.6169, 0.2396], ["V", "1a", 0.1535, 0.768, 0.5945], ["V", "1a", 0.1912, 0.3789, 0.8317], ["V", "1a", 0.3426, 0.6924, 0.9167], ["V", "1a", 0.4874, 0.9999, 0.0005], ["V", "1a", 0.5298, 0.621, 0.2352], ["V", "1a", 0.6528, 0.7691, 0.5933], ["V", "1a", 0.841, 0.6943, 0.9157], ["S", "1a", 0.2002, 0.9071, 0.2615], ["S", "1a", 0.3081, 0.027, 0.7152], ["S", "1a", 0.3736, 0.3682, 0.112], ["S", "1a", 0.477, 0.4904, 0.5809], ["S", "1a", 0.7033, 0.9072, 0.2577], ["S", "1a", 0.803, 0.0315, 0.7292], ["S", "1a", 0.8735, 0.3693, 0.1104], ["S", "1a", 0.9751, 0.4914, 0.5817]]}}, "notes_on_the_results": {"notes": ["The crystal's relaxation moved far from the starting structure.", "Through its 4 to 5 S, each V shares edges with 6 to 8 V, and corners with 3 to 9 V (V–S–V 127 to 139°).", "Calculated moments can open a gap as narrow as this crystal's in one that is really a metal, as r²SCAN's do in TaSe₂, though a real gap may also be wider."]}, "run_times": {"relaxation_and_ground_state": ["The learned potential PET-OMat, first guess at the structure, which DFT may not use (17 atoms): 8 s on 4 vCPUs (AMD EPYC).", "r²SCAN single point, 46 runs (spin-polarised): from 64 s (17 atoms, 180 k-points, light settings) to 19 min (34 atoms, 105 k-points, light settings) on 16 vCPUs, summing to 5.0 h.", "r²SCAN single point, 2 runs (34 atoms, spin-polarised, light settings): 12 min (90 k-points) and 14 min (108 k-points) on 32 vCPUs (AMD EPYC).", "r²SCAN relaxation, 8 runs (spin-polarised): from 2.1 min (17 atoms, 168 k-points, 8 steps) to 5.1 min (34 atoms, 80 k-points, 8 steps) on 16 vCPUs, summing to 27 min.", "r²SCAN single point, 33 runs: from 18 s (17 atoms, 180 k-points, light settings) to 4.1 min (34 atoms, 192 k-points, spin-polarised) on 16 vCPUs, summing to 37 min.", "r²SCAN single point, with its SCF unconverged, 2 runs (34 atoms, spin-polarised, light settings): 15 min (90 k-points) and 20 min (108 k-points) on 16 vCPUs (AMD EPYC).", "r²SCAN single point with band energies, 3 runs (34 atoms, 80 k-points, spin-polarised): from 1.7 min (bands at 45 k-points) to 3.1 min (bands at 156 k-points) on 16 vCPUs (AMD EPYC), summing to 6.8 min.", "Together these used 122 vCPU-hours."]}}